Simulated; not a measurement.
{"formula": "RhV2S6", "space_group": "C2/m", "property": "electric field gradients and quadrupole couplings", "method": {"name": "r²SCAN+rVV10", "program": "dft", "known_error": "In our tests on 74 crystals, 83 quadrupole couplings of various elements lay typically 10% from the measured ones, and within 25% four times in five, though small ones can be far off."}, "notes": ["The gradients are for atoms at rest. Vzz is the tensor's principal value of largest size. A coupling is the size of eQVzz/h, for the isotope's tabulated quadrupole moment Q (Stone, IAEA, INDC(NDS)-0833, 2021). A site's number counts its element's sites in the structure's order."], "caution": "Some of these results are doubtful; see the notes after them.", "structure": {"cell": {"a": 11.824, "b": 3.02, "c": 9.664, "beta": 115.86}, "sites": [["Rh", "2a", 0, 0, 0], ["V", "4i", 0.3221, 0, 0.7082], ["S", "4i", 0.0106, 0, 0.2437], ["S", "4i", 0.2154, 0, 0.1305], ["S", "4i", 0.3315, 0, 0.4561]], "relaxed_in": "r²SCAN+rVV10", "starting_structure": "a calculated one from the Alexandria database"}, "values": {"sites": {"Rh": {"Vzz_1e21_V_per_m2": 9.0, "asymmetry": 0.56}, "V": {"Vzz_1e21_V_per_m2": 1.58, "asymmetry": 0.36, "Vzz_axis": "at 89° to its shortest bond (to S)", "isotope": "51V", "quadrupole_coupling_size_MHz": 1.98, "highest_NQR_line_MHz": 0.419}, "S1": {"Vzz_1e21_V_per_m2": -7.93, "asymmetry": 0.54, "isotope": "33S", "quadrupole_coupling_size_MHz": 13.3, "highest_NQR_line_MHz": 6.97}, "S2": {"Vzz_1e21_V_per_m2": -3.68, "asymmetry": 0.09, "isotope": "33S", "quadrupole_coupling_size_MHz": 6.17, "highest_NQR_line_MHz": 3.09}, "S3": {"Vzz_1e21_V_per_m2": -2.93, "asymmetry": 0.23, "isotope": "33S", "quadrupole_coupling_size_MHz": 4.92, "highest_NQR_line_MHz": 2.48}}}, "ground_state": {"method": "r²SCAN+rVV10", "program": "dft", "energy_above_hull_meV_per_atom": 147, "magnetic_order": "none"}, "notes_on_the_results": {"notes": ["By Löwdin's projections, V's d orbitals hold 3.82 electrons, and dxy + dx²−y² − (dxz + dyz)/2 − dz² is +0.08, with z along the axis of Vzz. These counts move charge from anions to cations, so they compare only between sites with like neighbours, and to about 0.03 electron. A positive imbalance makes Vzz more positive, but uneven p orbitals, which aren't counted, often outweigh it.", "At Rh, S1, S2 and S3, a coarser mesh of k-points may change the gradient by up to a quarter, or by 0.04 × 10²¹ V/m² where it is small."]}, "run_times": {"this_property": ["r²SCAN+rVV10 single point with electric field gradients, 2 runs (9 atoms): 18 s (1,323 k-points) and 20 s (2,673 k-points) on 16 vCPUs (AMD EPYC).", "r²SCAN+rVV10 single point (9 atoms, 735 k-points): 18 s on 16 vCPUs (AMD EPYC).", "Together these used 15 vCPU-minutes."]}}